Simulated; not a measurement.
{"formula": "MnZr4Te8", "space_group": "C2/m", "property": "magnetic moments under pressure", "method": {"name": "r²SCAN+rVV10, from cells of slightly less and more volume with the shape and atoms relaxed, at 0 K", "program": "dft", "known_error": "In our tests of r²SCAN on three strongly magnetic metals, the net moment's fall with pressure was within 12% of the measured one in two of them, but three times too small in YFe₂, and in 29 crystals whose d ln m/d ln V was 1 or more, another meta-GGA found no magnetic order in half, and typically differed by a factor of two in the rest."}, "notes": ["The values leave out spin–orbit coupling.", "The remaining notes are on the crystal's structure and ground state.", "r²SCAN+rVV10 can give a metal moments that are too large, or that the real one lacks, and can choose the wrong order."], "values": {"log_moment_slope_with_log_volume": 0.52, "hydrostatic_bulk_modulus_GPa": 41.6}, "structure": {"cell": {"a": 13.427, "b": 7.994, "c": 9.614, "beta": 134.07}, "sites": [["Mn", "2a", 0, 0, 0], ["Zr", "4h", 0, 0.2606, 0.5], ["Zr", "4i", 0.251, 0, 0.0073], ["Te", "4i", 0.049, 0, 0.3381], ["Te", "4i", 0.4504, 0, 0.669], ["Te", "8j", 0.2016, 0.2557, 0.1699]], "relaxed_in": "r²SCAN+rVV10", "starting_structure": "a guess, made by putting other elements into another crystal's structure, and relaxing or resizing it with learned potentials"}, "ground_state": {"method": "r²SCAN+rVV10", "program": "dft", "energy_above_hull_meV_per_atom": 0, "magnetic_order": "antiferromagnetic"}, "notes_on_the_results": {"notes": ["With 2% less and more volume (steps of 0.02 in ln V), and the shape and atoms relaxed, in the same magnetic order, the pressure changes by +0.88 and −0.79 GPa, which is a bulk modulus of 41.6 GPa. Each 1% of volume changes a by 0.45%, b by 0.28% and c by 0.35%, and the angles too.", "The integral of the spin density's size, which is 0.40 μB per atom, changes by −1.06% when squeezed and by +1.02% when stretched, so d ln m/d ln V is 0.52."]}, "run_times": {"this_property": ["r²SCAN+rVV10 relaxation in a fixed cell, 7 runs (26 atoms, 120 k-points, spin-polarised): from 81 s (1 step) to 5.0 min (5 steps) on 16 vCPUs (Intel Xeon), summing to 22 min."]}}